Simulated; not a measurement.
{"formula": "Zr3Au4Zn4", "space_group": "Immm", "property": "Bader charges", "method": {"name": "r²SCAN, with Bader's analysis of the density", "program": "our DFT code", "known_error": "In our tests on over 100 crystals, our DFT code's and VASP's mean charges of an element differed by 0.01 e in the median, and by about 0.3 e at most, in perchlorates, where our DFT code's match a calculation with all the electrons."}, "notes": ["Sites are numbered by element in the order of the structure's list, and are given only where an element's atoms differ by 0.05 e or more.", "A Bader charge is not an oxidation state: in a salt it's usually smaller, and in an alloy it also counts how the atoms share the space.", "Our own script averages the atoms' charges, and gives any maximum of the density on a bond between two like atoms of a non-metal or metalloid to those atoms.", "Electrons between the atoms, as in an electride, count as an atom's unless the density has a maximum there.", "The values leave out spin–orbit coupling."], "values": {"mean_charges_e": {"Zr": 1.49, "Au": -1.18, "Zn": 0.06}, "charges_of_unlike_sites_e": {"Zn1": 0.24, "Zn2": -0.13}, "mean_basin_volumes_Å3": {"Zr": 14.8, "Au": 22.4, "Zn": 14.5}}, "structure": {"cell": {"a": 3.027, "b": 4.466, "c": 28.397}, "sites": [["Zr", "2a", 0, 0, 0], ["Zr", "4j", 0.5, 0, 0.36], ["Au", "4i", 0, 0, 0.4513], ["Au", "4j", 0.5, 0, 0.1852], ["Zn", "4i", 0, 0, 0.2644], ["Zn", "4j", 0.5, 0, 0.0935]], "relaxed_in": "r²SCAN", "starting_structure": "a calculated one from the Alexandria database"}, "ground_state": {"method": "r²SCAN", "program": "our DFT code", "energy_above_hull_meV_per_atom": 29, "magnetic_order": "none"}, "run_times": {"this_property": ["Our DFT code, r²SCAN single point with Bader charges (11 atoms, 480 k-points): 58 s on 4 vCPUs (AMD EPYC)."]}}